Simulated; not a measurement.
{"formula": "C15H22O", "space_group": "P2_1", "property": "band gap under pressure", "method": {"name": "r²SCAN+rVV10, from cells of slightly less and more volume with the shape and atoms relaxed, at 0 K", "program": "dft", "known_error": "In our tests of r²SCAN on nine mostly stiff crystals without moments, the gap's dE/d ln V was on average 1.0 eV from the measured one and its dE/dP 7 meV per GPa, though a soft crystal's error per GPa can be many times that."}, "notes": ["Its molecules, chains or layers are only weakly bound to one another, so the modulus, and any slope per GPa, is rough.", "The remaining notes are on the crystal's structure and ground state.", "In a crystal of molecules, the gap in r²SCAN+rVV10 was typically 35 to 45% narrower than by G₀W₀ in our tests."], "caution": "Some of these results are doubtful; see the notes after them.", "values": {"gap_slope_with_pressure_meV_per_GPa": 2.0, "gap_slope_with_log_volume_eV": -0.02, "least_direct_gap_slope_with_log_volume_eV": -0.11, "hydrostatic_bulk_modulus_GPa": 11.7}, "structure": {"cell": {"a": 5.714, "b": 9.363, "c": 11.422, "beta": 96.78}, "sites": [["C", "2a", 0.0187, 0, 0.3812], ["C", "2a", 0.1409, 0.9029, 0.6212], ["C", "2a", 0.1616, 0.0031, 0.9291], ["C", "2a", 0.1787, 0.1246, 0.0088], ["C", "2a", 0.2123, 0.0533, 0.4426], ["C", "2a", 0.2322, 0.8712, 0.7499], ["C", "2a", 0.2508, 0.0026, 0.825], ["C", "2a", 0.286, 0.1521, 0.6471], ["C", "2a", 0.2882, 0.0177, 0.5704], ["C", "2a", 0.3195, 0.2682, 0.8463], ["C", "2a", 0.3393, 0.2431, 0.9794], ["C", "2a", 0.3743, 0.1305, 0.779], ["C", "2a", 0.3671, 0.1552, 0.3858], ["C", "2a", 0.3594, 0.5995, 0.2056], ["C", "2a", 0.4678, 0.3965, 0.8192], ["H", "2a", -0.0276, 0.0285, 0.2894], ["H", "2a", 0.0419, 0.4404, 0.3836], ["H", "2a", 0.0973, 0.4272, 0.5799], ["H", "2a", 0.0688, 0.9098, 0.9562], ["H", "2a", 0.1039, 0.1913, 0.6393], ["H", "2a", 0.1217, 0.7921, 0.7873], ["H", "2a", 0.1339, 0.2939, 0.8172], ["H", "2a", 0.1384, 0.8043, 0.5697], ["H", "2a", 0.2987, 0.3403, 0.026], ["H", "2a", 0.2656, 0.6793, 0.2522], ["H", "2a", 0.2876, 0.6015, 0.1128], ["H", "2a", 0.3118, 0.1628, 0.2913], ["H", "2a", 0.3194, 0.4946, 0.2399], ["H", "2a", 0.3596, 0.2624, 0.4237], ["H", "2a", 0.3926, 0.2359, 0.6132], ["H", "2a", 0.4012, 0.4925, 0.8586], ["H", "2a", 0.4085, 0.8238, 0.7528], ["H", "2a", 0.3478, 0.8833, 0.1449], ["H", "2a", 0.4625, 0.416, 0.7249], ["H", "2a", 0.4718, 0.9799, 0.5754], ["H", "2a", 0.4476, 0.6224, 0.5999], ["H", "2a", 0.5208, 0.2134, 0.0134], ["O", "2a", 0.0696, 0.1289, 0.0954]], "relaxed_in": "r²SCAN+rVV10", "starting_structure": "a measured one from the Crystallography Open Database"}, "ground_state": {"method": "r²SCAN+rVV10", "program": "dft", "energy_above_hull_meV_per_atom": 111, "band_gap_eV": 3.46, "magnetic_order": "none"}, "notes_on_the_results": {"notes": ["With 2% less and more volume (steps of 0.02 in ln V), and the shape and atoms relaxed, the pressure changes by +0.26 and −0.21 GPa, which is a bulk modulus of 11.7 GPa. Each 1% of volume changes a by 0.52%, b by 0.29% and c by 0.19%, and the angles too.", "The r²SCAN+rVV10 gap changes by 0 meV when squeezed and by −1 meV when stretched, so dE/d ln V is −0.02 eV and dE/dP is 2.0 meV per GPa.", "The least direct gap changes by +2 meV when squeezed and by −2 meV when stretched, so its dE/d ln V is −0.11 eV and its dE/dP is 9.8 meV per GPa.", "A slope of under 1 eV in the volume is within the method's error, so even its sign is unsure.", "The remaining notes are on the crystal's structure and ground state.", "Its volume ends 6% smaller than in the measured structure from which it began. The calculation leaves out thermal and zero-point expansion."]}, "run_times": {"this_property": ["r²SCAN+rVV10 relaxation in a fixed cell, 9 runs (76 atoms, 72 k-points): from 18 s (1 step) to 4.5 min (11 steps) on 16 vCPUs, summing to 22 min.", "r²SCAN+rVV10 single point with band energies, 3 runs (76 atoms, 16 k-points): from 22 s (bands at 18 k-points) to 55 s (bands at 74 k-points) on 16 vCPUs, summing to 1.7 min.", "Together these used 6.4 vCPU-hours."]}}